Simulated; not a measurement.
{"formula": "C12H12Ag2N8Zn", "space_group": "P-42_1c", "property": "Bader charges", "method": {"name": "r²SCAN+rVV10, with Bader's analysis of the density", "program": "our DFT code", "known_error": "In our tests on over 100 crystals, our DFT code's and VASP's mean charges of an element differed by 0.01 e in the median, and by about 0.3 e at most, in perchlorates, where our DFT code's match a calculation with all the electrons."}, "notes": ["Sites are numbered by element in the order of the structure's list, and are given only where an element's atoms differ by 0.05 e or more.", "A Bader charge is not an oxidation state: in a salt it's usually smaller, and in an alloy it also counts how the atoms share the space.", "Our own script averages the atoms' charges, and gives any maximum of the density on a bond between two like atoms of a non-metal or metalloid to those atoms.", "The remaining notes are on the crystal's structure and ground state.", "The gap in r²SCAN+rVV10 is typically 20 to 30% too narrow, by our tests."], "caution": "The crystal's structure or ground state is in some doubt; see the notes after the results.", "values": {"mean_charges_e": {"Ag": 0.51, "Zn": 1.25, "C": 0.6, "N": -1.33, "H": 0.1}, "charges_of_unlike_sites_e": {"C1": 1.05, "C2": 0.39, "C3": 0.37, "N1": -1.35, "N2": -1.3}, "mean_basin_volumes_Å3": {"Ag": 24.9, "Zn": 12.0, "C": 10.6, "N": 13.8, "H": 6.5}}, "structure": {"cell": {"a": 11.285, "c": 5.966}, "sites": [["Ag", "4d", 0, 0.5, 0.1448], ["Zn", "2a", 0, 0, 0], ["C", "8e", 0.0163, 0.245, 0.8123], ["C", "8e", 0.1258, 0.8533, 0.656], ["C", "8e", 0.1218, 0.7427, 0.5613], ["N", "8e", -0.0381, 0.1397, 0.8149], ["N", "8e", 0.0311, 0.6807, 0.6614], ["H", "8e", 0.0724, 0.183, 0.3795], ["H", "8e", 0.091, 0.267, 0.9178], ["H", "8e", 0.1757, 0.7045, 0.4308]], "relaxed_in": "r²SCAN+rVV10", "starting_structure": "a measured one from the Crystallography Open Database"}, "ground_state": {"method": "r²SCAN+rVV10", "program": "our DFT code", "energy_above_hull_meV_per_atom": 181, "magnetic_order": "none"}, "notes_on_the_results": {"notes": ["The remaining notes are on the crystal's structure and ground state.", "The crystal's relaxation moved far from the starting structure.", "Its volume ends 6% smaller than in the measured structure from which it began."]}, "run_times": {"this_property": ["Our DFT code, r²SCAN+rVV10 single point with Bader charges (70 atoms, 72 k-points): 46 s on 16 vCPUs (AMD EPYC)."]}}